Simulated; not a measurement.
{"material": "amorphous SiO₂/largely crystalline HfO₂ with an oxide layer of Sn, at 10.9×10¹⁴ cations/cm²", "family": "thinner and thicker dipole layers between amorphous silica and largely crystalline hafnia", "design": {"dopant": "Sn", "codopant": null, "share": 50, "cations": 12}, "added_cations_1e14_per_cm2": {"Sn": 10.88}, "method": "Learned potentials made this structure. NEP89 quenched the two films, and PET-MAD relaxed them, and then, with every mass set to 25 u, melted the middle of the stack at 5000 K, held it at 3200 K for 4.5 ps, cooled it to 1400 K in 9 ps and then to 100 K, and relaxed it. r²SCAN at 500 eV (PAW, Γ point, dipole correction) then relaxed it for up to 12 steps, towards 0.12 eV/Å. Atoms tagged 0 stayed where the potentials put them, and those tagged 2 moved as one body. The undoped stacks' and crystalline oxides' values were calculated beforehand in the DFT code, with the same PAW files. A threshold shift is the vacuum step of a blank, which is the same stack with a layer of HfO₂, less this stack's. The blank's layer has as many cations as this one. What HSE06 adds to the blank is taken from a blank with eight. No cell was tested for whether bonds still join the silica to the hafnia.", "check_against_measurements": "At this dose the method failed its check. With La, Al and Y, mean shifts from the blank were 0.37 V off, where predicting no shift gives 0.29, though the three came out in the measured order. From the stack with no layer, which wasn't the check's zero, they were 0.20 V off. The measured values were interpolated or scaled from other doses, and the other elements and quantities are unchecked at this one. No measured shift was compared for Sn.", "limits": "There is no silicon channel, gate metal or fixed charge, and the layer was put at the interface by hand. The potentials have no explicit long-range electrostatics. PET-MAD's energies favour large dipoles more than r²SCAN's do, so it probably exaggerates differences between layers. The slab's free faces can set its gap. The melt's height is fixed by an assumed volume for each oxide, which the added thickness mostly repeats.", "note": "This is one small glass. Its step scatters from glass to glass by 0.6 to 1.2 V, depending on the layer, so only the mean of many is a prediction. A state's shares are as the DFT code divides it among the atoms, and another division would give other shares.", "zero_of_the_shifts": "The blank only adds HfO₂ to HfO₂, which should shift nothing, yet its vacuum step lies 0.41 ± 0.05 V from that of the stack with no layer, for an unknown cause. So the zero of these shifts is unsure by about that much, and those from the blank were mostly more negative than the measured ones.", "threshold_shift_of_all_cells_V": {"mean": 0.073, "standard_error": 0.07, "cells": 122, "mean_from_the_stack_with_no_layer": 0.473}, "r2SCAN": {"vacuum_step_hafnia_less_silica_eV": -2.093, "slab_gap_eV": 2.626, "highest_filled_state_shares": {"O": 0.96, "Si": 0.03, "Hf": 0.0, "Sn": 0.0}, "lowest_empty_state_shares": {"O": 0.59, "Si": 0.01, "Hf": 0.05, "Sn": 0.34}, "threshold_shift_V": 0.317, "largest_force_left_eV_per_angstrom": 0.113, "dopants": {"Sn": {"effective_coordination_number": 5.36, "oxygen_bond_angstrom": 2.061, "share_of_its_oxygens_on_Si": 0.24, "share_of_its_oxygens_on_Hf": 0.67}}, "Si_O_Si_bridges": 42, "oxygens_on_one_Si": 12, "O_O_bonds": 0}, "structure_from_the_learned_potentials": {"cell_angstrom": [10.5, 10.5, 31.0], "elements": "O Si O Si O O O O O O Si O Si O O O O Si O Si O O O Si O O Si O O O O Si Si Si O O Si O Si O O O O O O O Si Si Si O Si O Si Si O Si O O O O Si O Si Si O O O O O O Si O O Hf O O O O O O O Hf O O Hf O O Hf Hf Hf Hf O O O O O Hf O O O O O Hf O Hf Hf Hf O Hf O Hf Hf O O O Hf O Hf Hf O O O O Hf O O O O O O Hf O O Hf O O Hf O O Hf Hf O O O O O O O O Sn Sn O Sn O O Sn Sn O O Sn O O O O O O O O Sn Sn O O Sn Sn O O O Sn O Sn", "tags": "100011000101101101011011100110011111000111001110001001111000010000000100112112122211122211122211212112212121122112112112212212222112221121122211111111111111111111111111111111111111", "positions_angstrom": [[1.384, 2.591, 10.739], [8.499, 0.38, 6.627], [6.005, 5.307, 8.219], [9.253, 5.872, 7.162], [6.386, 0.903, 12.458], [6.79, 4.119, 10.381], [2.183, 1.842, 8.408], [8.112, 10.235, 8.07], [0.698, 2.908, 6.488], [6.542, 9.549, 10.212], [9.8, 2.844, 7.335], [0.949, 2.73, 13.306], [0.962, 1.644, 9.508], [5.594, 0.103, 7.601], [3.345, 3.502, 12.147], [8.636, 0.503, 11.28], [1.512, 9.627, 8.076], [7.452, 8.942, 15.48], [10.091, 1.973, 8.671], [9.222, 7.146, 10.047], [4.233, 3.954, 9.718], [7.318, 10.379, 5.615], [6.683, 1.309, 9.692], [3.796, 4.688, 11.093], [6.888, 0.027, 15.289], [7.854, 5.862, 6.33], [1.434, 7.113, 6.313], [0.324, 3.162, 15.714], [2.508, 8.173, 10.058], [1.994, 0.681, 6.047], [9.397, 4.352, 7.701], [10.478, 2.133, 14.47], [9.877, 10.003, 11.023], [2.103, 2.429, 12.198], [8.95, 2.196, 13.94], [1.986, 7.735, 12.508], [5.011, 2.874, 6.412], [5.503, 6.865, 6.112], [4.252, 7.87, 6.12], [7.918, 6.446, 10.775], [3.428, 3.318, 16.527], [0.582, 0.23, 10.216], [9.069, 6.907, 8.426], [4.816, 9.271, 5.404], [0.196, 6.711, 10.641], [2.519, 5.651, 10.92], [6.723, 5.47, 11.374], [2.5, 8.381, 8.468], [2.096, 2.129, 6.803], [8.59, 2.023, 6.605], [1.755, 7.06, 11.03], [5.71, 4.23, 5.831], [5.738, 3.947, 9.096], [6.246, 6.463, 14.203], [6.951, 5.558, 13.015], [7.036, 0.472, 11.056], [6.213, 5.739, 15.716], [1.685, 7.072, 7.932], [0.053, 6.23, 6.194], [9.991, 10.393, 6.321], [1.025, 9.971, 6.546], [5.082, 5.685, 11.378], [6.66, 10.376, 8.783], [6.28, 5.552, 6.618], [3.852, 8.416, 7.587], [5.303, 1.534, 5.53], [3.381, 3.003, 6.378], [5.571, 2.79, 7.957], [1.128, 8.597, 5.718], [2.579, 0.893, 12.535], [5.718, 0.02, 5.978], [2.946, 6.941, 5.627], [8.146, 7.913, 21.726], [8.139, 4.04, 20.262], [6.428, 9.233, 23.776], [9.874, 8.126, 19.93], [1.224, 0.215, 21.91], [6.426, 3.986, 23.778], [6.435, 8.691, 16.759], [8.178, 3.66, 25.588], [8.178, 8.912, 25.589], [4.676, 5.1, 24.071], [4.715, 0.114, 21.83], [1.165, 5.409, 21.883], [2.92, 1.778, 17.838], [9.927, 9.234, 23.773], [1.184, 1.218, 25.536], [8.177, 10.349, 24.063], [8.189, 9.301, 20.08], [2.906, 6.74, 21.522], [9.882, 6.801, 21.527], [9.93, 1.26, 23.582], [4.678, 1.218, 25.535], [2.924, 3.987, 23.778], [1.286, 2.701, 21.201], [0.124, 5.876, 16.235], [4.678, 10.348, 24.064], [2.157, 5.241, 14.2], [1.175, 3.658, 25.596], [6.475, 2.874, 19.921], [6.537, 5.443, 20.028], [6.427, 6.51, 23.586], [2.926, 7.764, 25.168], [4.341, 0.517, 17.391], [2.926, 2.511, 25.163], [1.713, 4.725, 16.009], [9.927, 2.514, 25.164], [6.438, 8.106, 19.801], [10.023, 10.2, 17.002], [1.173, 8.911, 25.59], [1.177, 5.099, 24.07], [9.97, 1.549, 21.395], [9.073, 1.389, 16.628], [2.93, 1.264, 23.576], [3.464, 2.671, 19.537], [1.083, 9.353, 20.287], [4.673, 3.658, 25.592], [6.442, 6.798, 21.51], [3.022, 1.516, 21.374], [9.93, 3.983, 23.777], [8.17, 1.221, 25.533], [4.638, 7.893, 21.595], [1.183, 6.471, 25.54], [1.176, 10.35, 24.063], [7.99, 0.104, 21.721], [2.932, 6.514, 23.584], [2.926, 9.238, 23.781], [9.927, 6.51, 23.586], [8.179, 6.47, 25.541], [8.102, 7.084, 18.057], [4.849, 4.164, 20.196], [6.425, 1.261, 23.577], [4.678, 8.908, 25.589], [6.428, 7.762, 25.168], [1.122, 6.304, 18.707], [2.901, 6.502, 16.325], [9.927, 7.766, 25.165], [4.744, 5.385, 21.934], [9.968, 0.098, 20.029], [6.425, 2.513, 25.161], [8.179, 5.1, 24.068], [4.677, 6.467, 25.545], [9.669, 2.692, 19.706], [8.188, 5.359, 21.954], [1.127, 7.946, 21.796], [9.041, 9.03, 15.732], [8.23, 2.642, 21.766], [4.757, 6.934, 13.835], [8.232, 10.073, 18.152], [1.528, 9.98, 13.471], [6.392, 1.476, 21.456], [0.996, 1.172, 17.681], [2.863, 7.074, 14.251], [5.211, 5.013, 18.002], [10.433, 9.547, 12.458], [7.082, 1.679, 14.152], [1.246, 4.413, 20.026], [7.145, 7.833, 14.355], [4.686, 2.698, 21.728], [2.454, 7.597, 17.912], [2.362, 8.899, 14.874], [9.833, 5.343, 20.043], [9.249, 8.742, 10.237], [1.26, 3.74, 18.121], [6.112, 0.143, 19.605], [2.735, 8.095, 19.942], [8.718, 4.273, 17.979], [1.074, 9.052, 17.996], [6.364, 0.384, 17.503], [9.725, 6.046, 17.954], [2.903, 0.104, 19.865], [6.527, 2.31, 17.092], [5.457, 3.817, 16.357], [10.021, 2.739, 17.661], [0.494, 0.605, 14.864], [3.078, 5.278, 20.077], [5.832, 3.114, 14.516], [6.136, 6.881, 17.821], [4.432, 7.995, 18.228], [4.597, 9.259, 20.042]]}, "structure_after_r2SCAN": {"cell_angstrom": [10.5, 10.5, 31.0], "elements": "O Si O Si O O O O O O Si O Si O O O O Si O Si O O O Si O O Si O O O O Si Si Si O O Si O Si O O O O O O O Si Si Si O Si O Si Si O Si O O O O Si O Si Si O O O O O O Si O O Hf O O O O O O O Hf O O Hf O O Hf Hf Hf Hf O O O O O Hf O O O O O Hf O Hf Hf Hf O Hf O Hf Hf O O O Hf O Hf Hf O O O O Hf O O O O O O Hf O O Hf O O Hf O O Hf Hf O O O O O O O O Sn Sn O Sn O O Sn Sn O O Sn O O O O O O O O Sn Sn O O Sn Sn O O O Sn O Sn", "tags": "100011000101101101011011100110011111000111001110001001111000010000000100112112122211122211122211212112212121122112112112212212222112221121122211111111111111111111111111111111111111", "positions_angstrom": [[1.418, 2.604, 10.687], [8.499, 0.38, 6.627], [6.005, 5.307, 8.219], [9.253, 5.872, 7.162], [6.423, 0.935, 12.453], [6.811, 4.083, 10.354], [2.183, 1.842, 8.408], [8.112, 10.235, 8.07], [0.698, 2.908, 6.488], [6.541, 9.553, 10.216], [9.8, 2.844, 7.335], [1.149, 2.688, 13.22], [0.963, 1.639, 9.486], [5.594, 0.103, 7.601], [3.471, 3.42, 12.066], [8.651, 0.487, 11.286], [1.512, 9.627, 8.076], [7.926, 8.909, 15.221], [10.091, 1.973, 8.671], [9.253, 7.151, 10.028], [4.228, 4.009, 9.682], [7.318, 10.379, 5.615], [6.712, 1.311, 9.683], [3.844, 4.686, 11.093], [7.377, -0.025, 15.015], [7.854, 5.862, 6.33], [1.434, 7.113, 6.313], [0.587, 3.244, 15.492], [2.54, 8.171, 10.053], [1.994, 0.681, 6.047], [9.397, 4.352, 7.701], [10.63, 2.126, 14.354], [9.888, 10.0, 11.008], [2.233, 2.36, 12.072], [9.128, 2.239, 13.777], [2.085, 7.781, 12.48], [5.011, 2.874, 6.412], [5.503, 6.865, 6.112], [4.252, 7.87, 6.12], [7.945, 6.435, 10.707], [3.735, 3.267, 16.233], [0.595, 0.232, 10.212], [9.069, 6.907, 8.426], [4.816, 9.271, 5.404], [0.232, 6.731, 10.647], [2.564, 5.658, 10.972], [6.782, 5.441, 11.308], [2.5, 8.381, 8.468], [2.096, 2.129, 6.803], [8.59, 2.023, 6.605], [1.791, 7.062, 11.015], [5.71, 4.23, 5.831], [5.738, 3.947, 9.096], [6.57, 6.57, 14.026], [7.12, 5.522, 12.91], [7.047, 0.474, 11.048], [6.528, 5.833, 15.526], [1.685, 7.072, 7.932], [0.053, 6.23, 6.194], [9.991, 10.393, 6.321], [1.025, 9.971, 6.546], [5.14, 5.665, 11.394], [6.66, 10.376, 8.783], [6.28, 5.552, 6.618], [3.852, 8.416, 7.587], [5.303, 1.534, 5.53], [3.381, 3.003, 6.378], [5.571, 2.79, 7.957], [1.128, 8.597, 5.718], [2.695, 0.806, 12.336], [5.718, 0.02, 5.978], [2.946, 6.941, 5.627], [8.579, 8.077, 21.393], [8.516, 4.215, 19.883], [6.839, 9.412, 23.399], [10.282, 8.306, 19.582], [1.654, 0.386, 21.531], [6.837, 4.165, 23.4], [6.859, 8.664, 16.467], [8.59, 3.839, 25.211], [8.589, 9.09, 25.212], [5.087, 5.279, 23.694], [5.116, 0.285, 21.446], [1.595, 5.581, 21.528], [3.359, 1.718, 17.596], [10.338, 9.413, 23.396], [1.596, 1.397, 25.159], [8.588, 10.528, 23.686], [8.606, 9.472, 19.763], [3.34, 6.934, 21.161], [10.297, 6.967, 21.146], [10.341, 1.438, 23.204], [5.09, 1.397, 25.158], [3.335, 4.166, 23.401], [1.676, 2.882, 20.839], [0.594, 5.98, 15.902], [5.09, 10.527, 23.686], [2.673, 5.287, 13.93], [1.586, 3.837, 25.219], [6.867, 3.04, 19.524], [6.907, 5.674, 19.57], [6.838, 6.689, 23.209], [3.338, 7.943, 24.79], [4.805, 0.463, 17.128], [3.338, 2.69, 24.786], [2.083, 4.692, 15.668], [10.339, 2.692, 24.787], [6.866, 8.332, 19.52], [10.485, 10.262, 16.652], [1.584, 9.09, 25.213], [1.588, 5.277, 23.693], [10.356, 1.71, 21.048], [9.483, 1.46, 16.368], [3.341, 1.443, 23.198], [3.831, 2.848, 19.184], [1.483, 9.517, 19.914], [5.084, 3.837, 25.214], [6.859, 6.974, 21.144], [3.414, 1.704, 21.015], [10.341, 4.162, 23.4], [8.581, 1.4, 25.156], [5.06, 8.072, 21.273], [1.594, 6.649, 25.162], [1.587, 10.529, 23.685], [8.413, 0.297, 21.384], [3.343, 6.693, 23.206], [3.337, 9.417, 23.404], [10.338, 6.689, 23.209], [8.59, 6.649, 25.164], [8.512, 7.12, 17.756], [5.227, 4.317, 19.806], [6.836, 1.439, 23.2], [5.09, 9.086, 25.212], [6.839, 7.941, 24.791], [1.49, 6.526, 18.47], [3.308, 6.482, 16.101], [10.339, 7.945, 24.788], [5.176, 5.553, 21.549], [10.378, 0.273, 19.683], [6.836, 2.692, 24.784], [8.59, 5.279, 23.691], [5.088, 6.646, 25.168], [10.015, 2.824, 19.393], [8.549, 5.532, 21.56], [1.549, 8.104, 21.407], [9.509, 8.958, 15.516], [8.596, 2.826, 21.413], [5.135, 7.233, 13.728], [8.656, 10.127, 17.815], [1.688, 9.884, 13.277], [6.803, 1.66, 21.082], [1.416, 1.299, 17.419], [3.23, 7.163, 14.102], [5.574, 4.913, 17.69], [10.481, 9.53, 12.432], [7.248, 1.775, 14.074], [1.674, 4.606, 19.69], [7.636, 7.804, 14.092], [5.097, 2.86, 21.359], [2.895, 7.675, 17.616], [2.646, 8.96, 14.737], [10.239, 5.46, 19.711], [9.266, 8.742, 10.224], [1.571, 3.963, 17.809], [6.557, 0.327, 19.257], [3.204, 8.342, 19.612], [9.086, 4.376, 17.655], [1.549, 9.188, 17.67], [6.823, 0.334, 17.124], [10.154, 6.122, 17.594], [3.318, 0.331, 19.459], [6.873, 2.206, 16.325], [5.712, 3.858, 15.991], [10.405, 2.824, 17.409], [0.717, 0.589, 14.709], [3.494, 5.487, 19.696], [6.001, 3.299, 14.123], [6.562, 6.834, 17.506], [4.886, 7.918, 17.968], [5.052, 9.431, 19.704]]}, "run_times": ["melt and quench of 2 cells with the learned potential PET-MAD, 64 runs (180 atoms): 2,368 to 6,278 s each on 4 vCPUs (AMD EPYC, Intel Xeon).", "r²SCAN relaxation, 126 runs (180 atoms): 95 to 953 s each on 16 vCPUs (AMD EPYC, Intel Xeon).", "HSE06 single point, 4 runs (180 atoms): 495 to 912 s each on 16 vCPUs (AMD EPYC, Intel Xeon)."]}